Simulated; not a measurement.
{"formula": "V3Mo6Cr2", "space_group": "C2/m", "property": "orbital make-up of the electronic states", "method": {"name": "r²SCAN, with Löwdin's projections of the states", "program": "our DFT code", "known_error": "In our tests on 61 crystals, our DFT code and VASP agreed within 0.05 eV on a centre and 1 point on a share nine times in ten, but another choice of orbitals often changes a share by 10 to 60% of itself, and typically moves a centre by 0.1 eV, or by 0.3 for an early metal's d and 0.7 for a metal's p."}, "notes": ["Our DFT code projects the states on free atoms' orbitals, made orthogonal by Löwdin's method, and our own script averages over energy, so counts and shares are approximate.", "A shell's centre is the mean energy of the middle 80% of its filled states, over all its element's atoms, and its marks are the means around their 10% and 90% points. Its count includes its share of the bonds, so a formally empty shell has one too.", "Energies are from the Fermi level, and states are counted down to −17 eV. A shell may have gaps between its marks, so its centre is a mean and needn't be a level. Weight in a distant band can pull a mark far out, and the centre too.", "Densities of states are of both spins, and are converged to about 5%, except beside narrow peaks and in dips. Those at the Fermi level are averaged over about 0.1 eV, so beside a steep edge they take in its tail.", "The rest of the states lies in shells that aren't named, such as most elements' outer s, or in no orbital, as between the atoms. Most metals' empty p shells aren't projected on, so their neighbours' counts and shares take in part of that weight.", "The remaining notes are on the crystal's structure and ground state.", "r²SCAN puts the magnetic metals Cr, Fe and Co too low in energy beside many of their compounds, so one that has been made can seem unstable, most of all where that element is among its competing phases.", "r²SCAN can give a metal moments that are too large, or that the real one lacks, and can choose the wrong order."], "values": {"filled_shells": {"V 3d": {"electrons_per_atom": 3.9, "centre_eV": -1.62, "lower_mark_eV": -3.6, "upper_mark_eV": -0.4}, "Mo 4d": {"electrons_per_atom": 5.3, "centre_eV": -2.58, "lower_mark_eV": -4.3, "upper_mark_eV": -0.8}, "Cr 3d": {"electrons_per_atom": 5.0, "centre_eV": -1.98, "lower_mark_eV": -3.5, "upper_mark_eV": -0.7}}, "states_at_the_fermi_level_per_eV_per_atom": 0.58, "mean_states_per_eV_per_atom_in_ranges_from_the_fermi_level": {"−1.5 to 0 eV": 1.16, "−0.3 to 0 eV": 0.62, "0 to 0.3 eV": 0.42, "0 to 1.5 eV": 0.75}, "shares_at_the_fermi_level_percent": {"V 3d": 35, "Mo 4d": 35, "Cr 3d": 13, "the rest": 18}, "states_at_the_fermi_level_per_eV_per_atom_of_its_element": {"V 3d": 0.74, "Mo 4d": 0.37, "Cr 3d": 0.41}}, "structure": {"cell": {"a": 27.618, "b": 4.334, "c": 2.669, "beta": 93.77}, "sites": [["V", "2a", 0, 0, 0], ["V", "4i", 0.1806, 0, 0.4564], ["Mo", "4i", 0.089, 0, 0.7357], ["Mo", "4i", 0.2731, 0, 0.1784], ["Mo", "4i", 0.3648, 0, 0.9125], ["Cr", "4i", 0.4575, 0, 0.6346]], "relaxed_in": "r²SCAN", "starting_structure": "a calculated one from the Alexandria database"}, "ground_state": {"method": "r²SCAN", "program": "our DFT code", "energy_above_hull_meV_per_atom": 75, "magnetic_order": "antiferromagnetic"}, "notes_on_the_results": {"notes": ["Within 1.5 eV of the Fermi level the density of states, per eV and atom and averaged over about 0.1 eV, is highest (1.46) at −0.95 eV. Within 1.5 eV of the Fermi level it is lowest (0.35) at +0.25 eV."]}, "run_times": {"this_property": ["Our DFT code, r²SCAN single point with density of states (22 atoms, 448 k-points, 2,925-point k-mesh for the density of states, spin-polarised): 5.8 min on 16 vCPUs (AMD EPYC)."]}}